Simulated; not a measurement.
{"material": "amorphous In₅₀Mg₃₀W₂₀ oxide", "nominal_atomic_percent": {"In": 18.87, "Mg": 11.32, "O": 62.26, "W": 7.55}, "how_its_cells_were_made": "The learned potential PET-MAD-S 1.6 cooled 6 melts of about 100 atoms (starting temperature 2900 to 4400 K) at 64 to 96 K/ps, with its pressure corrected to DFT's, to 45% of their starting temperature, and then to 300 K in a few ps. VASP, in r²SCAN+rVV10 without spin, then relaxed each glass's atoms and volume at 0 K. Springs kept the hot anions from pairing. So fast a quench leaves more disorder than a real glass has, and the composition may really crystallise or unmix.", "cells": 5, "density": {"method": "The volume that VASP's r²SCAN+rVV10 gave after the learned potential's quench.", "known_error": "It was 4% from the measured density (root mean square) in 45 oxide glasses and dense films.", "g_per_cm3": 6.13}, "thermal_conductivity": {"method": "Calculated by the harmonic theory of Allen and Feldman, in r²SCAN+rVV10 without spin, by our plane-wave PAW DFT code. That relaxed each cell's atoms again at its volume, to 0.003 eV/Å, and found its force constants by perturbation theory, at 500 eV and Γ. They were interpolated to 4×4×4 wavevectors, with the long-ranged forces of the Born charges. A mode's diffusivity sums its couplings to the others by the heat flux, and we gave that sum's delta function a Gaussian's standard deviation of 1.1 meV, which is four spacings of the lower half of the modes. The modes have Bose–Einstein statistics, and the structure is frozen at every temperature. Anharmonicity, the long free paths of sound waves, any electrons' heat and a film's interfaces are left out.", "known_error": "It usually reads low, and it failed its check on films. For about 55 bulk oxide glasses at room temperature, it gave a median 0.8 of the measured value, and 0.65 to 1.1 for eight in ten. About a quarter of those were measured as diffusivities, which we multiplied by our own heat capacities. For 19 oxide and nitride films the median was 0.8 too, but that range was 0.5 to 1.6, and it predicted the changes between one laboratory's films no better than assuming none. In–Zn and In–Ga–Zn oxides read 0.45 to 0.75, and no oxide of Hf or Zr could be checked. Other temperatures are nearly unchecked, and the cold values can be much lower still, as Si₃N₄'s was at 100 K.", "numerical_tests": "In tests on three to fourteen oxide cells each, other k-points, a higher cutoff or HSE06 moved the value at 300 K by under 2%. Twice the atoms moved Al₂O₃'s by 2%, and SiO₂'s by −1 ± 8%. VASP's force constants, with our own sum, agreed within 3% in two cells.", "cautions": ["Some of these results are doubtful; see the notes after them."], "at_300_k_w_per_m_k": 0.697, "its_standard_error_over_the_cells": 0.03, "by_cell_at_300_k_w_per_m_k": {"1": 0.672, "2": 0.736, "3": 0.671, "4": 0.633, "5": 0.772}, "thermal_diffusivity_at_300_k_mm2_per_s": 0.288, "by_temperature_w_per_m_k": {"100 K": 0.376, "150 K": 0.504, "200 K": 0.593, "250 K": 0.654, "300 K": 0.697, "400 K": 0.749, "500 K": 0.778, "600 K": 0.795}, "notes_on_the_results": {"cautions": ["In cell 2, the Bragg reflections are near or over our limit for a glass, so there may be some crystalline order.", "In cell 1, some interpolated modes away from Γ are imaginary, and are left out."]}}, "minimum_thermal_conductivity": {"method": "Cahill and Pohl's formula, for comparison, with the speeds of sound from Voigt's averages of VASP's r²SCAN+rVV10 elastic constants. For those a learned potential proposed how the ions follow a strain.", "known_error": "For about 75 oxides and nitrides, the value at 300 K was a median 1.0 times the measured one, and 0.7 to 1.6 for eight in ten. Such cells' Young's moduli average about a fifth under the measured ones, so the speeds are probably a tenth low.", "longitudinal_and_transverse_speeds_km_per_s": [4.6, 2.36], "at_300_k_w_per_m_k": 0.85, "at_high_temperature_w_per_m_k": 0.93}, "thermodynamics": {"method": "Our harmonic sums over the same r²SCAN+rVV10 modes of our DFT code, at constant volume.", "known_error": "They weren't checked against measurements. They leave out anharmonicity, expansion, the glass transition and the configurational entropy.", "heat_capacity_j_per_g_k": {"100 K": 0.172, "150 K": 0.253, "200 K": 0.315, "250 K": 0.361, "300 K": 0.394, "400 K": 0.437, "500 K": 0.462, "600 K": 0.477}, "vibrational_entropy_at_300_k_j_per_k_and_mole_of_atoms": 21.0, "zero_point_energy_mev_per_atom": 67.0}, "vibrations": {"method": "Our sums over the same harmonic r²SCAN+rVV10 modes and Allen–Feldman diffusivities of our DFT code, with the cells pooled. A participation ratio is 1 where all atoms share a mode's energy equally.", "known_error": "They weren't checked against measurements. In four cells of various glasses, VASP's wavenumbers agreed within about 5 cm⁻¹ (root mean square). So small a cell describes the lowest band poorly, and overstates a localised mode's participation ratio.", "columns": ["per cent of the modes", "their mean diffusivity in mm²/s", "per cent of the conductivity at 300 K", "their mean participation ratio at Γ", "per cent of the infrared intensity at Γ, by the Born charges of every cell"], "by_wavenumber_per_cm": {"0 to 100": [11.5, 0.492, 25.5, 0.23, 1.5], "100 to 200": [18.7, 0.319, 26.0, 0.32, 5.3], "200 to 300": [15.3, 0.257, 15.9, 0.36, 11.7], "300 to 400": [16.2, 0.254, 14.9, 0.35, 17.7], "400 to 500": [13.0, 0.216, 8.9, 0.28, 20.0], "500 to 600": [9.9, 0.192, 5.0, 0.18, 14.3], "600 to 700": [6.3, 0.158, 2.2, 0.1, 10.1], "700 to 800": [3.8, 0.16, 1.0, 0.1, 9.5], "800 to 900": [3.3, 0.144, 0.7, 0.08, 7.6], "900 to 1000": [2.0, 0.022, 0.0, 0.03, 2.0], "1000 to 1100": [0.2, 0.005, 0.0, 0.02, 0.3]}}, "dielectric_response": {"method": "Perturbation theory in r²SCAN+rVV10 by our DFT code, on a shifted 2×2×2 mesh, with the ions' part from the harmonic modes at Γ. One soft mode can dominate that part in a cell, so these are medians over every cell.", "known_error": "These weren't themselves checked against measurements. In 356 oxide cells both constants were a median 2% above those of a method in VASP, whose static constant erred by about 25% against measured oxides. That one was 1.6 to 1.8 times too high for five of nine films with much La or Zr, and only 0.4 to 0.6 of the four highest measured constants, those of Nb₂O₅, SrTa₂O₆, LaLuO₃ and a bismuth borate.", "electronic_dielectric_constant": 3.89, "static_dielectric_constant": 15.2, "mean_born_charges_e": {"In": 3.28, "Mg": 2.2, "O": -2.02, "W": 5.32}}, "notes_on_the_results": {"remarks": ["One melt gave no relaxation. The relaxation stalled."]}, "run_times": ["r²SCAN+rVV10 relaxation, perturbation theory with a field and Allen–Feldman sums in our DFT code, 5 runs (99 to 102 atoms): 561 to 619 s each on 16 vCPUs (AMD EPYC)."]}